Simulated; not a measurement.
{"formula": "C3H8ON2", "space_group": "P2_12_12", "property": "electric field gradients and quadrupole couplings", "method": {"name": "r²SCAN+rVV10", "program": "dft", "known_error": "In our tests on 74 crystals, 83 quadrupole couplings of various elements lay typically 10% from the measured ones, and within 25% four times in five, though small ones can be far off."}, "notes": ["The gradients are for atoms at rest. Vzz is the tensor's principal value of largest size. A coupling is the size of eQVzz/h, for the isotope's tabulated quadrupole moment Q (Stone, IAEA, INDC(NDS)-0833, 2021). A site's number counts its element's sites in the structure's order.", "Our tests had no ²H, and no ¹⁴N in a molecule. Where water or a CH₃, NH₃ or NH₄ group turns, a measured coupling is an average, and can be far smaller.", "The remaining notes are on the crystal's structure and ground state.", "In a crystal of molecules, the gap in r²SCAN+rVV10 was typically 35 to 45% narrower than by G₀W₀ in our tests."], "caution": "Some of these results are doubtful; see the notes after them.", "values": {"sites": {"C1": {"Vzz_1e21_V_per_m2": 2.46, "asymmetry": 0.12}, "C2": {"Vzz_1e21_V_per_m2": 2.9, "asymmetry": 0.07}, "H1": {"Vzz_1e21_V_per_m2": 2.79, "asymmetry": 0.08, "isotope": "2H", "quadrupole_coupling_size_MHz": 0.193, "highest_NQR_line_MHz": 0.149}, "H2": {"Vzz_1e21_V_per_m2": 2.73, "asymmetry": 0.07, "isotope": "2H", "quadrupole_coupling_size_MHz": 0.189, "highest_NQR_line_MHz": 0.145}, "H3": {"Vzz_1e21_V_per_m2": 3.21, "asymmetry": 0.23, "isotope": "2H", "quadrupole_coupling_size_MHz": 0.222, "highest_NQR_line_MHz": 0.179}, "H4": {"Vzz_1e21_V_per_m2": 2.71, "asymmetry": 0.07, "isotope": "2H", "quadrupole_coupling_size_MHz": 0.187, "highest_NQR_line_MHz": 0.144}, "O": {"Vzz_1e21_V_per_m2": -12.0, "asymmetry": 0.93, "isotope": "17O", "quadrupole_coupling_size_MHz": 7.46, "highest_NQR_line_MHz": 1.99}, "N": {"Vzz_1e21_V_per_m2": -9.54, "asymmetry": 0.29, "Vzz_axis": "at 88° to the line to its nearest atom, an H", "isotope": "14N", "quadrupole_coupling_size_MHz": 4.72, "highest_NQR_line_MHz": 3.88}}}, "structure": {"cell": {"a": 4.675, "b": 10.575, "c": 4.539}, "sites": [["C", "2a", 0, 0, 0.2132], ["C", "4c", 0.1179, 0.6573, 0.7703], ["H", "4c", -0.0499, 0.6796, 0.612], ["H", "4c", 0.0198, 0.6085, 0.9566], ["H", "4c", 0.1628, 0.0712, 0.5939], ["H", "4c", 0.209, 0.7463, 0.8501], ["O", "2a", 0, 0, 0.9377], ["N", "4c", 0.1733, 0.077, 0.3707]], "relaxed_in": "r²SCAN+rVV10", "starting_structure": "a measured one from the Crystallography Open Database"}, "ground_state": {"method": "r²SCAN+rVV10", "program": "dft", "energy_above_hull_meV_per_atom": 93, "magnetic_order": "none"}, "notes_on_the_results": {"notes": ["By Löwdin's projections, N's p orbital along the axis of Vzz holds 1.68 electrons, and the two across it 1.23 each on average. These counts move charge from anions to cations, so they compare only between sites with like neighbours, and to about 0.03 electron. In our tests such counts followed large changes of a gradient, but not always those of about 10%.", "Where the asymmetry is near 1, Vzz's sign and axis say little.", "The remaining notes are on the crystal's structure and ground state.", "Its volume ends 8% smaller than in the measured structure from which it began. The calculation leaves out thermal and zero-point expansion.", "Another structure of this formula, one from the Materials Project in space group P2_1/c, made of separate C₃H₈ON₂ molecules whose atoms are bonded differently, lies 6 meV per atom below the crystal."]}, "run_times": {"this_property": ["r²SCAN+rVV10 single point with electric field gradients (28 atoms, 168 k-points): 4 s on 16 vCPUs (AMD EPYC).", "r²SCAN+rVV10 single point (28 atoms, 168 k-points): 6 s on 16 vCPUs (AMD EPYC).", "Together these used 2.7 vCPU-minutes."]}}